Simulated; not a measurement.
{"material": "amorphous Ti₃₈Ba₃₁Nb₃₁ oxide", "family": "optical oxide films and glasses", "design": {"base": "Nb", "second": "Ti", "second_percent": 38, "third": "Ba", "third_percent": 31, "fourth": null, "fourth_percent": 0}, "nominal_atomic_percent": {"Ba": 10.9, "Nb": 10.9, "O": 64.85, "Ti": 13.36}, "method": "One cell of this glass, which learned potentials quenched from the melt and DFT then relaxed. One cell's values scatter about the glass's. Springs kept the hot anions from pairing. So fast a quench leaves more disorder than a real glass has, and the composition may really crystallise or unmix. VASP then calculated the cells in r²SCAN+rVV10 at one k-point, without spin. A cell counts as relaxed if no force is over 0.15 eV/Å. A learned potential proposes how the ions follow a strain or a field, and directions in which it slides are pinned. That can leave one cell's modulus a fifth too high. The moduli are Voigt's averages, an upper bound. Neighbours are counted within 1.32 times the cation's usual distance to its three nearest anions, and their means are over the cations. The mean bond length averages each kind of bond's median. The formation energy is from the elements' crystals and molecules, whose runs had their own cutoff and k-meshes, with no correction. The electrons' responses are plain r²SCAN's. The spectrum is of independent electrons on a finer mesh, with the empty bands raised by HSE06's shift. Tauc's line is fitted where α is 30,000 to 200,000 per cm, and no gap is given where it ends well below the cells' lowest transitions. The index is at 633 nm, from ε∞ in a finite field, with that spectrum's dispersion.", "check_against_measurements": {"summary": "Against measurements on dense films and bulk glasses of oxides and oxynitrides, this method's mean error, and its root-mean-square error in a change, were: density 1% low and 5% (45 cases); Young's modulus 18% low and 21% (29 cases); index 1% high and 3% (34 cases); dielectric constant κ 3% low and 37% (76 cases); Tauc gap 13% low and 23% (31 cases, and 1 with no value). Over amorphous materials of all sorts, they were 1% high and 2% for 50 bond lengths, and 1% high and 13% for 53 coordination numbers. No formation energy or thermal conductivity was compared.", "properties": {"density": {"bar": "met", "least_change_taken_as_resolved": "12%"}, "Young's modulus": {"bar": "missed, with an error in a change of 21% (23% among films), against a bar of 11% and 64% for predicting no change", "least_change_taken_as_resolved": "26%"}, "refractive index": {"bar": "missed, with an error in a change of 4.1% among films, against a bar of 3.5% and 19% for predicting no change", "least_change_taken_as_resolved": "7%"}, "dielectric constant κ": {"bar": "missed, with an error in a change of 37% (45% among films), against a bar of 15% and 90% for predicting no change", "least_change_taken_as_resolved": "57%"}, "Tauc gap": {"bar": "missed, with an error in a change of 23%, against a bar of 9% and 39% for predicting no change", "least_change_taken_as_resolved": "26%"}, "mean bond length": {"bar": "missed, with an error in a change of 2.7% among films, against a bar of 2% and 22% for predicting no change", "least_change_taken_as_resolved": "4%"}, "mean coordination number": {"bar": "missed, with an error in a change of 13% (15% among films), against a bar of 10% and 69% for predicting no change", "least_change_taken_as_resolved": "17%"}}}, "atoms_in_the_cell": {"Ba": 11, "Nb": 10, "O": 62, "Ti": 13}, "density_g_per_cm3": 4.612, "youngs_modulus_gpa": 67.932, "mean_coordination": 6.294, "mean_bond_length_angstrom": 2.305, "formation_energy_ev_per_atom": -3.24, "static_dielectric_constant": 17.977, "refractive_index": 2.034, "tauc_gap_ev": 4.46, "bulk_modulus_gpa": 52.138, "shear_modulus_gpa": 26.477, "electronic_dielectric_constant": 3.966, "hse06_gap_between_levels_at_gamma_ev": 4.582, "failures": [], "structure_from_the_learned_potential": {"cubic_cell_side_angstrom": 11.371, "positions_angstrom": {"Ba": [[8.382, 2.536, 10.959], [2.674, 2.881, 6.265], [5.341, 11.311, 0.571], [10.08, 5.075, 1.301], [6.153, 5.524, 3.891], [2.341, 10.166, 8.04], [1.379, 2.258, 10.855], [6.647, 1.042, 7.291], [2.207, 7.677, 3.979], [4.014, 6.916, 11.23], [10.173, 6.182, 5.357]], "Nb": [[4.628, 3.169, 9.766], [2.029, 6.449, 7.484], [3.052, 3.978, 2.126], [1.878, 11.063, 1.861], [10.96, 10.98, 5.011], [4.64, 10.801, 4.595], [8.692, 3.075, 4.299], [10.516, 1.371, 7.384], [8.322, 6.346, 9.154], [7.778, 8.203, 1.927]], "O": [[6.741, 10.682, 9.454], [3.219, 2.197, 9.095], [7.264, 9.511, 0.564], [3.507, 5.756, 2.217], [0.234, 2.985, 7.623], [5.603, 0.353, 3.174], [10.468, 2.248, 1.372], [8.397, 7.513, 3.76], [9.009, 10.6, 4.655], [7.013, 5.789, 7.939], [1.227, 9.216, 1.917], [10.614, 3.421, 3.93], [0.196, 0.005, 0.561], [0.392, 8.141, 7.509], [5.001, 5.048, 9.832], [1.141, 4.049, 2.073], [8.209, 4.438, 5.353], [9.067, 1.723, 8.444], [6.422, 7.03, 1.73], [3.126, 10.708, 3.235], [9.514, 9.971, 9.169], [8.327, 0.767, 2.29], [10.646, 3.754, 10.326], [3.694, 3.425, 0.354], [9.732, 1.7, 5.741], [8.071, 3.785, 2.714], [3.775, 3.42, 3.683], [5.328, 3.437, 7.885], [11.217, 0.477, 3.197], [9.273, 7.506, 0.986], [4.978, 9.67, 7.444], [7.338, 1.759, 4.726], [7.159, 9.579, 3.186], [0.431, 7.062, 0.189], [9.457, 5.159, 7.999], [7.362, 8.135, 9.556], [2.243, 7.533, 9.316], [9.08, 8.363, 6.374], [8.209, 5.31, 10.595], [4.511, 9.293, 10.298], [0.516, 9.385, 10.069], [1.282, 5.738, 5.952], [4.347, 8.942, 4.82], [2.84, 11.193, 0.367], [0.266, 0.604, 9.077], [2.904, 7.901, 6.613], [5.932, 2.025, 10.354], [0.639, 5.737, 8.84], [4.855, 6.016, 6.12], [0.826, 0.734, 5.954], [5.013, 7.324, 8.325], [6.491, 10.62, 5.329], [0.423, 9.438, 4.826], [9.93, 7.492, 9.169], [1.904, 1.669, 2.17], [11.219, 6.998, 2.916], [9.17, 11.285, 11.193], [3.174, 5.076, 7.895], [6.559, 7.93, 5.693], [4.007, 0.538, 5.886], [9.879, 9.681, 2.038], [10.394, 10.714, 6.989]], "Ti": [[0.214, 2.412, 2.697], [0.488, 7.517, 9.816], [9.905, 0.036, 1.647], [7.856, 8.897, 4.915], [5.235, 5.359, 7.864], [10.876, 4.326, 8.684], [10.166, 8.912, 7.682], [11.068, 8.148, 1.631], [4.855, 7.936, 6.442], [5.623, 8.998, 9.004], [10.868, 10.849, 10.23], [8.029, 9.834, 10.293], [7.391, 0.15, 3.777]]}}, "structure_relaxed_by_dft": {"cubic_cell_side_angstrom": 11.343, "positions_angstrom": {"Ba": [[8.323, 2.595, 10.924], [2.705, 2.941, 6.285], [5.278, 11.282, 0.603], [10.089, 5.076, 1.306], [6.12, 5.487, 3.912], [2.16, 10.22, 7.675], [1.358, 2.254, 10.797], [6.483, 1.031, 7.355], [2.259, 7.569, 3.945], [3.94, 6.792, 11.189], [10.172, 6.143, 5.386]], "Nb": [[4.59, 3.158, 9.736], [2.013, 6.419, 7.474], [3.078, 3.883, 2.118], [1.896, 11.046, 1.839], [10.999, 10.957, 4.969], [4.676, 10.798, 4.534], [8.655, 3.01, 4.173], [10.461, 1.381, 7.32], [8.274, 6.359, 9.118], [7.749, 8.183, 1.974]], "O": [[6.623, 10.651, 9.501], [3.182, 2.197, 9.016], [7.263, 9.521, 0.628], [3.518, 5.667, 2.217], [0.186, 3.002, 7.543], [5.742, 0.375, 3.177], [10.514, 2.225, 1.324], [8.363, 7.458, 3.8], [9.055, 10.473, 4.724], [6.983, 5.787, 7.888], [1.255, 9.202, 1.951], [10.573, 3.422, 3.85], [0.194, 11.3, 0.508], [0.323, 7.957, 7.42], [5.09, 5.003, 9.806], [1.168, 4.054, 2.083], [8.226, 4.398, 5.226], [8.987, 1.774, 8.316], [6.368, 7.042, 1.772], [3.299, 10.7, 3.051], [9.379, 10.021, 9.126], [8.559, 0.903, 2.586], [10.583, 3.743, 10.29], [3.706, 3.399, 0.302], [9.791, 1.6, 5.602], [8.003, 3.726, 2.6], [3.84, 3.363, 3.671], [5.257, 3.433, 7.801], [11.338, 0.444, 3.132], [9.255, 7.499, 1.035], [4.85, 9.663, 7.495], [7.317, 1.756, 4.84], [7.167, 9.558, 3.252], [0.446, 7.129, 0.2], [9.432, 5.202, 7.962], [7.289, 8.131, 9.54], [2.222, 7.546, 9.273], [9.009, 8.317, 6.465], [8.179, 5.332, 10.568], [4.528, 9.168, 10.453], [0.435, 9.405, 9.788], [1.334, 5.599, 5.958], [4.31, 8.97, 4.837], [2.786, 11.199, 0.302], [0.186, 0.686, 9.046], [2.852, 7.872, 6.571], [5.905, 1.99, 10.248], [0.627, 5.711, 8.859], [4.751, 6.0, 6.117], [0.889, 0.729, 5.934], [4.97, 7.304, 8.329], [6.494, 10.587, 5.386], [0.564, 9.437, 4.858], [9.881, 7.515, 9.214], [1.978, 1.708, 2.128], [11.205, 6.991, 2.945], [9.106, 11.319, 11.206], [3.15, 5.076, 8.033], [6.491, 7.896, 5.715], [4.001, 0.558, 5.803], [9.868, 9.685, 2.073], [10.489, 10.655, 6.989]], "Ti": [[0.256, 2.411, 2.676], [0.488, 7.514, 9.777], [9.907, 0.059, 1.622], [7.829, 8.838, 4.96], [5.206, 5.335, 7.829], [10.823, 4.321, 8.648], [10.15, 8.887, 7.704], [11.05, 8.157, 1.67], [4.801, 7.957, 6.473], [5.522, 8.97, 9.057], [10.788, 10.854, 10.161], [7.943, 9.8, 10.289], [7.462, 0.154, 3.906]]}}, "run_times": ["melt and quench on the learned potential PET-MAD-S 1.6 (with VASP's single points, to correct its pressure), 6 runs (96 to 103 atoms): 4,205 to 12,384 s each on 4 vCPUs (AMD EPYC, Intel Xeon).", "r²SCAN+rVV10 relaxation in VASP, 6 runs (96 to 103 atoms): 880 to 5,901 s each on 16 vCPUs (AMD EPYC, Intel Xeon).", "r²SCAN response to a field in VASP, 4 runs (96 to 103 atoms): 2,059 to 3,053 s each on 16 vCPUs (AMD EPYC, Intel Xeon).", "r²SCAN+rVV10 force constants in VASP, 4 runs (96 to 103 atoms): 1,204 to 1,757 s each on 16 vCPUs (AMD EPYC).", "r²SCAN+rVV10 elastic constants in VASP, 6 runs (96 to 103 atoms): 916 to 2,498 s each on 16 vCPUs (AMD EPYC, Intel Xeon).", "HSE06 levels in VASP, 4 runs (96 to 103 atoms): 322 to 559 s each on 16 vCPUs (AMD EPYC, Intel Xeon).", "r²SCAN optical spectrum in VASP, 4 runs (96 to 103 atoms): 813 to 975 s each on 16 vCPUs (AMD EPYC, Intel Xeon).", "r²SCAN response to a field in VASP (again, by damped steps, as the Born charges had missed their sum rule) (103 atoms): 2,723 s on 16 vCPUs (Intel Xeon)."]}